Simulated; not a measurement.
{"formula": "Hf3SnCN", "space_group": "P-3m1", "property": "plasma frequency and Fermi velocity", "method": {"name": "r²SCAN", "program": "The DFT code and BoltzTraP2 26.3.1", "known_error": "In our tests on 28 metals, its plasma frequencies missed the measured ones by 13% in the median and were mostly too high, most of all in the magnets Fe and FeSn, at 1.7 and 2.6 times the measured."}, "notes": ["BoltzTraP2 interpolated the bands from 355 irreducible k-points. The sums over the Fermi surface are at 300 K, without spin–orbit coupling. The plasma frequency is Drude's, unscreened. All electrons are taken to have one mean free path λ, which isn't calculated. Correlations that make electrons heavier are left out."], "structure": {"cell": {"a": 3.262, "c": 19.864}, "sites": [["Hf", "1a", 0, 0, 0], ["Hf", "1b", 0, 0, 0.5], ["Hf", "2d", "1/3", "2/3", 0.1291], ["Hf", "2d", "1/3", "2/3", 0.3698], ["Sn", "2c", 0, 0, 0.2503], ["C", "2d", "1/3", "2/3", 0.9306], ["N", "2d", "1/3", "2/3", 0.5632]], "relaxed_in": "r²SCAN", "starting_structure": "a calculated one from the Open Quantum Materials Database"}, "values": {"plasma_frequency_eV": 3.61, "rms_fermi_velocity_1e5_m_per_s": 6.31, "resistivity_times_mean_free_path_1e-16_ohm_m2": 25.1, "lowest_plasma_frequency_eV": 2.1, "highest_plasma_frequency_eV": 4.16, "resistivity_times_mean_free_path_along_best_axis_1e-16_ohm_m2": 19.1, "resistivity_times_mean_free_path_along_worst_axis_1e-16_ohm_m2": 67.4}, "ground_state": {"method": "r²SCAN", "program": "dft", "energy_above_hull_meV_per_atom": 54, "magnetic_order": "none"}, "notes_on_the_results": {"notes": ["The plasma frequency is 4.16 eV in the ab plane and 2.10 along c, with a root mean square of 3.61. On their own k-mesh, these sums have 0.19 states per eV and atom at the Fermi level.", "The resistivity times λ is 19.1 × 10⁻¹⁶ Ω m² in the ab plane and 67.4 along c, with a harmonic mean of 25.1."]}, "run_times": {"this_property": ["r²SCAN single point with band energies (12 atoms, 288 k-points, bands at 54 k-points): 37 s on 4 vCPUs (Intel Xeon).", "r²SCAN single point with band energies, 4 runs (12 atoms, 288 k-points): from 10 s (bands at 165 k-points) to 37 s (bands at 355 k-points) on 16 vCPUs, summing to 90 s.", "BoltzTraP2, band interpolation and Boltzmann transport, 3 runs (12 atoms, 7 bands): from 9 s (54 irreducible k-points) to 12 s (165 irreducible k-points) on 4 vCPUs (AMD EPYC), summing to 32 s.", "Together these used 29 vCPU-minutes."]}}